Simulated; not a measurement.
{"formula": "Mg3BiSb", "space_group": "P3m1", "property": "surface energy and band edges", "of": {"face": "(1 0 -1 1)", "terminations": ["Mg, with Sb at 0.68 Å beneath it as cut", "Mg, with Bi at 0.64 Å beneath it as cut"]}, "method": {"name": "r²SCAN+rVV10 on a slab, with HSE06 for the band edges that are marked so", "program": "dft", "known_error": "In our tests on ten faces, ionisation energies were on average 0.4 eV off in HSE06 and 0.8 in r²SCAN, and up to 1.1 and 1.7 too low (MgO), and seven faces' affinities 0.3 and 0.4 eV off on average, and up to 0.9 and 1.2; the surface energy is untested."}, "notes": ["The slab's two sides differ, so its energy and stress are their means, and any pair of numbers is in the order of the terminations.", "The slab is bare and stoichiometric. A learned potential (PET-OMat) chose its cut and starting positions, from which r²SCAN+rVV10 relaxed it, with its middle held. A reconstruction may have been missed.", "The remaining notes are on the crystal's structure and ground state.", "The ground state's two gaps alone don't show whether spin–orbit coupling has inverted the bands.", "Without spin–orbit coupling, the gap in r²SCAN+rVV10 of a compound of Pb, Bi or Po can be far wider than the real one, as it is in PbTe and Bi₂Te₃.", "With spin–orbit coupling a gap in r²SCAN+rVV10 is usually too narrow, unless the bands are inverted, so it needn't be nearer the real one than the gap without."], "caution": "Some of these results are doubtful; see the notes after them.", "structure": {"cell": {"a": 4.599, "c": 7.295}, "sites": [["Mg", "1a", 0, 0, 0], ["Mg", "1b", "1/3", "2/3", 0.2624], ["Mg", "1c", "2/3", "1/3", 0.6403], ["Bi", "1a", 0, 0, 0.412], ["Sb", "1b", "1/3", "2/3", 0.8627]], "relaxed_in": "r²SCAN+rVV10", "starting_structure": "a calculated one from the Materials Project", "slab": {"atoms": 30, "thickness_A": 21.0, "surface_cell": {"a": 4.6, "b": 8.62, "gamma": 74.5}}}, "values": {"mean_surface_energy_J_per_m2": 0.49, "ionisation_energy_eV": [3.65, 3.67], "electron_affinity_eV": [3.22, 3.25], "ionisation_energy_hse06_eV": [3.7, 3.72], "electron_affinity_hse06_eV": [3.27, 3.3], "mean_tensile_surface_stress_averaged_over_directions_N_per_m": 0.8, "outer_atoms_move_out_from_slab_middle_A": [{"Mg": -0.24}, {"Mg": -0.21}]}, "ground_state": {"method": "r²SCAN+rVV10", "program": "dft", "energy_above_hull_meV_per_atom": 6, "magnetic_order": "none"}, "notes_on_the_results": {"notes": ["The cut breaks 5.2 Mg–Bi (2.87 to 3.13 Å) and 5.2 Mg–Sb (2.84 to 3.11 Å) bonds per nm², besides 2.6 Mg–Mg (3.27 Å) contacts, for the two new faces together.", "The values leave out spin–orbit coupling, which takes the crystal's gap from 0.43 to 0.09 eV, and can move both band edges. If it inverts the bands, the real face may have states that cross the gap."]}, "run_times": {"this_property": ["The learned potential PET-OMat, first guess at the structure, which DFT may not use (5 atoms): 16 s on 4 vCPUs (Intel Xeon).", "The learned potential PET-OMat, screening and relaxations of candidate slabs, 3 runs (at most 128 atoms): from 83 s (1 face) to 4.0 min (12 faces) on 16 vCPUs (AMD EPYC), summing to 6.7 min.", "r²SCAN+rVV10 single point, 10 runs: from 14 s (30 atoms, 28 k-points, cell with vacuum) to 2.2 min (30 atoms, 84 k-points, cell with vacuum) on 16 vCPUs, summing to 8.5 min.", "r²SCAN+rVV10 single point, 9 runs: from 10 s (5 atoms, 280 k-points) to 2.2 min (5 atoms, 1,596 k-points) on 4 vCPUs, summing to 6.2 min.", "r²SCAN+rVV10 relaxation in a fixed cell, 2 runs (20 atoms, 15 k-points, cell with vacuum): 42 s (6 steps) and 2.5 min (4 steps) on 4 vCPUs (Intel Xeon).", "r²SCAN+rVV10 relaxation in a fixed cell, 4 runs (15 k-points, cell with vacuum): from 17 s (30 atoms, 5 steps) to 82 s (30 atoms, 7 steps) on 16 vCPUs, summing to 3.4 min.", "r²SCAN+rVV10 single point with band energies, 3 runs (30 atoms, 28 k-points, cell with vacuum): from 24 s (bands at 22 k-points) to 1.9 min (bands at 29 k-points) on 16 vCPUs, summing to 2.9 min.", "r²SCAN+rVV10 single point with band energies, 2 runs (5 atoms, bands at 1 k-point): 9 s (144 k-points) and 9 s (196 k-points) on 4 vCPUs (Intel Xeon).", "HSE06 single point with band energies (5 atoms, 144 k-points, bands at 1 k-point): 29 s on 16 vCPUs (AMD EPYC).", "HSE06 single point, 3 runs (20 atoms, cell with vacuum): from 66 s (12 k-points) to 82 s (8 k-points) on 16 vCPUs (Intel Xeon), summing to 3.6 min.", "Together these used 7.5 vCPU-hours.", "These runs were for 3 cuts of its faces together."]}}